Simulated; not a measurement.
{"formula": "Sr2Mn3(HPO4)2(PO4)2", "space_group": "P2_1/c", "property": "lattice thermal conductivity", "of": {"temperature_K": 300}, "method": {"name": "the phonons' Boltzmann equation with three-phonon, four-phonon and isotope scattering but none by spins, and wave-like tunnelling between branches, on forces from r²SCAN+U", "program": "The DFT code, phono3py 4.13 and FourPhonon 1.3, with our own scripts for the force constants", "known_error": "In our test of r²SCAN near 300 K on 7 crystals with such strongly damped phonons, it was typically a factor of 1.4 from the measured value, and mostly too low. None of those was a metal or a magnet, or held hydrogen."}, "notes": ["The conductivity is a mean over directions, for the perfect lattice as it is at 0 K, whether or not that survives to this temperature.", "The force constants were fitted to the forces in 70 randomly displaced supercells, with Born charges found by perturbation theory with PBEsol+U, on the crystal as relaxed in that, with a U of 3.9 eV on Mn.", "The forces are those of the antiferromagnetic state that was calculated, at 0 K. Heat that the spins carry is left out, and so is their scattering of phonons. That scattering would lower the lattice's part, above all where the spins are disordered. In our test at 300 K, MnF₂, MnO and MnTe, and NiO and Fe₂O₃ with a U, came out at 0.7 to 1.4 times their measured conductivities, but Cr₂O₃ at 3.4 times.", "The strongest bonds set the cubic forces' share, which says little of a loosely held atom.", "The carriers' medians are weighted by the heat that each mode carries, and that of the free path needn't be the product of the other two. These medians follow whichever modes still carry the heat, so more scattering can raise them.", "Branches are counted from the lowest at each wavevector.", "The phonons' mesh has 75 wavevectors, and a listed mode's share of the heat is that of all its equivalent wavevectors together. The modes nearest Γ also stand for the longer waves that the mesh misses, so their shares, and those of the lowest frequencies, depend on the mesh. The four-phonon rates are sampled at random, so the lifetime and share of a mode that is scattered mostly that way can be far off.", "Tunnelling between branches is in the conductivity, and is left out of the shares of the heat and of the medians.", "Hydrogen's zero-point motion is large, and its effect on the force constants is left out. In our test, r²SCAN gave LiH 1.5 times its measured conductivity, and NaH 3 times a pressed pellet's.", "An element's sites are numbered in the order in which the structure lists them.", "The heat capacity and the diffusivity too are the vibrations' alone.", "Wavevectors q are in the reciprocal axes of the conventional cell.", "The remaining notes are on the crystal's structure and ground state.", "In our tests on oxides of divalent Mn or Ni, the gap in r²SCAN with a U was mostly too narrow, by up to 1.8 eV.", "r²SCAN+U can choose the wrong magnetic order, or give one to a crystal that really has none."], "caution": "Some of these results are doubtful; see the notes after them.", "values": {"conductivity_W_per_m_K": 1.1, "conductivity_by_axis_W_per_m_K": {"a": 1.1, "b": 0.9, "c": 1.4}, "principal_conductivities_W_per_m_K": [0.9, 1.0, 1.5], "isotopically_pure_conductivity_W_per_m_K": 1.1, "conductivity_in_100_nm_grains_W_per_m_K": 1.1, "conductivity_by_axis_within_one_100_nm_grain_W_per_m_K": {"a": 1.0, "b": 0.87, "c": 1.3}, "frequency_below_which_heat_is_carried_in_100_nm_grains_cm-1": {"50%": 50, "90%": 248}, "percent_of_heat_by_the_lowest_three_branches_in_100_nm_grains": 60, "lattice_thermal_diffusivity_mm2_per_s": 0.51, "isochoric_heat_capacity_MJ_per_m3_K": 2.23, "heat_carriers": {"median_free_path_nm": 6.9, "median_speed_km_per_s": 2.6, "median_lifetime_ps": 2.5, "percent_of_heat_capacity_that_carries_half_the_heat": 0.58}, "frequency_below_which_heat_is_carried_cm-1": {"50%": 48, "90%": 237}, "percent_of_heat_by_frequency_cm-1": {"0 to 50": 55, "50 to 100": 17, "100 to 150": 9, "150 to 200": 5, "200 to 250": 6, "250 to 300": 2, "300 to 350": 2, "over 350": 5}, "percent_of_heat_by_branch": {"1": 24, "2": 28, "3": 12, "4": 1, "5": 3, "6": 1, "7 to 162": 32}, "modes_that_carry_the_most_heat": [{"branch": 3, "at": "q = (1/5, 0, 0)", "equivalent_wavevectors": 2, "frequency_cm-1": 47, "speed_km_per_s": 5.2, "lifetime_ps": 5.6, "percent_of_heat": 7.6}, {"branch": 2, "at": "q = (1/5, 0, 0)", "equivalent_wavevectors": 2, "frequency_cm-1": 29, "speed_km_per_s": 3.2, "lifetime_ps": 7.1, "percent_of_heat": 3.7}, {"branch": 2, "at": "q = (0, 0, 1/3)", "equivalent_wavevectors": 2, "frequency_cm-1": 39, "speed_km_per_s": 3.2, "lifetime_ps": 4.6, "percent_of_heat": 3.4}, {"branch": 1, "at": "q = (1/5, 0, 0)", "equivalent_wavevectors": 2, "frequency_cm-1": 26, "speed_km_per_s": 2.9, "lifetime_ps": 7.8, "percent_of_heat": 3.3}, {"branch": 2, "at": "q = (0, 1/5, 0)", "equivalent_wavevectors": 2, "frequency_cm-1": 25, "speed_km_per_s": 3.2, "lifetime_ps": 7.5, "percent_of_heat": 3.1}, {"branch": 2, "at": "q = (1/5, 1/5, 0)", "equivalent_wavevectors": 4, "frequency_cm-1": 40, "speed_km_per_s": 3.2, "lifetime_ps": 3.3, "percent_of_heat": 2.9}, {"branch": 2, "at": "q = (1/5, 1/5, −1/3)", "equivalent_wavevectors": 4, "frequency_cm-1": 46, "speed_km_per_s": 2.8, "lifetime_ps": 3.7, "percent_of_heat": 2.9}, {"branch": 2, "at": "q = (1/5, 0, 1/3)", "equivalent_wavevectors": 2, "frequency_cm-1": 48, "speed_km_per_s": 2.8, "lifetime_ps": 7.8, "percent_of_heat": 2.9}], "heat_capacity_weighted_anharmonic_linewidth_percent_of_frequency": 5.3, "cubic_forces_at_classical_thermal_displacements_percent_of_harmonic": 14, "four_phonon_percent_of_heat_carrying_phonons_scattering": 18, "tunnelling_percent_of_conductivity": 51}, "structure": {"cell": {"a": 7.86, "b": 8.758, "c": 9.655, "beta": 101.67}, "sites": [["Sr", "4e", 0.4265, 0.0231, 0.2662], ["Mn", "2a", 0, 0, 0], ["Mn", "4e", 0.106, 0.6437, 0.0952], ["H", "4e", 0.3954, 0.1575, 0.9285], ["P", "4e", 0.144, 0.2029, 0.7305], ["P", "4e", 0.3503, 0.7155, 0.438], ["O", "4e", 0.0601, 0.1799, 0.8601], ["O", "4e", 0.063, 0.0945, 0.6091], ["O", "4e", 0.1205, 0.1293, 0.1849], ["O", "4e", 0.2427, 0.6246, 0.5244], ["O", "4e", 0.299, 0.6965, 0.2783], ["O", "4e", 0.3419, 0.1715, 0.7746], ["O", "4e", 0.3513, 0.6167, 0.9855], ["O", "4e", 0.4563, 0.1547, 0.0331]], "relaxed_in": "r²SCAN+U (U = 1.7 eV on Mn)", "starting_structure": "a measured one from the Crystallography Open Database"}, "ground_state": {"method": "r²SCAN+U", "program": "dft", "energy_above_hull_meV_per_atom": 0, "magnetic_order": "antiferromagnetic"}, "notes_on_the_results": {"notes": ["The direction of the lowest principal value lies along b.", "The conductivity would be 14% higher without four-phonon scattering, and unchanged in the relaxation-time approximation.", "Our own correction for the longest sound waves, which phono3py's mesh samples poorly, gives 10% of the conductivity.", "The grains' walls are taken to scatter every phonon. The conductivity in grains includes 0.58 W/(m K) of tunnelling, which was calculated again with the walls' scattering added to the modes' widths. The values by axis within one grain include tunnelling.", "Tunnelling isn't calculated again for the mean values without four-phonon scattering and with one isotope of each element, but is held at 0.58 W/(m K).", "By the fitted force constants, the lowest optical mode at Γ is 68 cm⁻¹, with 56% of its kinetic energy on Sr, 19% on O and 18% on Mn (18% on Mn2); and the lowest mode of the waves that double the cell, at q = (0, 1/2, 0), is 50 cm⁻¹, moving the atoms mostly along a, with 31% of its kinetic energy on Sr, 30% on O, 25% on Mn (20% on Mn2) and 13% on P. A mode can be low because its atoms are heavy, so these shares needn't show which atom is held most loosely.", "At 300 K its phonons are strongly damped. Heat then also shifts their frequencies, which is left out, and can change the value by a third or more.", "A separate calculation of its harmonic spectrum, by frozen waves, found no imaginary mode at its own wavevectors.", "The remaining notes are on the crystal's structure and ground state.", "In rougher runs, whose k-points may differ, another magnetic order lies only 2.7 meV per Mn above the one that is given, and has a gap in r²SCAN+U that is about 0.4 eV narrower."]}, "run_times": {"this_property": ["Drawing of randomly displaced supercells: 10 s on 4 vCPUs (Intel Xeon).", "r²SCAN+U single point, 74 runs (spin-polarised): from 18 s (162 atoms, 2 k-points) to 5.0 min (270 atoms, 4 k-points) on 16 vCPUs, summing to 1.9 h.", "PBEsol+U single point, 2 runs (54 atoms, spin-polarised): 20 s (18 k-points) and 45 s (60 k-points) on 16 vCPUs.", "PBEsol+U relaxation (54 atoms, 18 k-points, spin-polarised, 9 steps): 35 s on 16 vCPUs (Intel Xeon).", "PBEsol+U single point with band energies, 2 runs (54 atoms, 60 k-points, spin-polarised): 95 s (bands at 36 k-points) and 3.6 min (bands at 95 k-points) on 16 vCPUs (Intel Xeon).", "PBEsol+U DFPT permittivity and Born charges with their ground state (54 atoms, 18 k-points, further k-points of its own for the field's response, spin-polarised): 3.5 min on 16 vCPUs (Intel Xeon).", "phono3py and FourPhonon, phonon Boltzmann transport with three-phonon scattering and randomly sampled four-phonon processes, after a fit of force constants to given forces (54 atoms, 75 three-phonon q-points): 28 min on 16 vCPUs (AMD EPYC).", "Together these used 40 vCPU-hours."]}}